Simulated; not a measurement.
{"formula": "AgP15", "space_group": "P-1", "property": "orbital make-up of the electronic states", "method": {"name": "r²SCAN+rVV10, with Löwdin's projections of the states", "program": "our DFT code", "known_error": "In our tests on 61 crystals, our DFT code and VASP agreed within 0.05 eV on a centre and 1 point on a share nine times in ten, but another choice of orbitals often changes a share by 10 to 60% of itself, and typically moves a centre by 0.1 eV, or by 0.3 for an early metal's d and 0.7 for a metal's p."}, "notes": ["Our DFT code projects the states on free atoms' orbitals, made orthogonal by Löwdin's method, and our own script averages over energy, so counts and shares are approximate.", "A shell's centre is the mean energy of the middle 80% of its filled states, over all its element's atoms, and its marks are the means around their 10% and 90% points. Its count includes its share of the bonds, so a formally empty shell has one too.", "Energies are from the valence-band top, and states are counted down to −12 eV, or −17 for P 3p. A shell may have gaps between its marks, so its centre is a mean and needn't be a level. Weight in a distant band can pull a mark far out, and the centre too.", "The shares of the highest filled and the lowest empty state are means over any states that are degenerate with them. Those within 0.3 eV can differ, since a flatter band nearby can outweigh that state.", "The rest of the states lies in shells that aren't named, such as most elements' outer s, or in no orbital, as between the atoms. Most metals' empty p shells aren't projected on, so their neighbours' counts and shares take in part of that weight.", "The remaining notes are on the crystal's structure and ground state.", "The gap in r²SCAN+rVV10 is typically 20 to 30% too narrow, by our tests."], "values": {"filled_shells": {"Ag 4d": {"electrons_per_atom": 9.8, "centre_eV": -4.13, "lower_mark_eV": -5.2, "upper_mark_eV": -2.4}, "P 3p": {"electrons_per_atom": 3.3, "centre_eV": -4.24, "lower_mark_eV": -10.3, "upper_mark_eV": -1.1}}, "shares_within_0.3_eV_of_the_valence_band_top_percent": {"P 3p": 82, "Ag 4d": 8, "the rest": 9}, "shares_within_0.3_eV_of_the_conduction_band_bottom_percent": {"P 3p": 73, "Ag 4d": 1, "the rest": 26}, "shares_of_the_highest_filled_state_percent": {"P 3p": 84, "Ag 4d": 8, "the rest": 7}, "shares_of_the_lowest_empty_state_percent": {"P 3p": 72, "Ag 4d": 2, "the rest": 26}}, "structure": {"cell": {"a": 6.986, "b": 8.995, "c": 11.19, "alpha": 100.17, "beta": 99.12, "gamma": 106.04}, "sites": [["Ag", "2i", 0.1678, 0.2754, 0.5006], ["P", "2i", 0.0398, 0.8372, 0.3475], ["P", "2i", 0.0568, 0.4525, 0.2275], ["P", "2i", 0.1099, 0.2362, 0.8538], ["P", "2i", 0.1206, 0.6519, 0.6434], ["P", "2i", 0.1682, 0.8271, 0.0722], ["P", "2i", 0.1813, 0.4949, 0.9027], ["P", "2i", 0.1966, 0.0773, 0.1479], ["P", "2i", 0.2446, 0.6856, 0.3464], ["P", "2i", 0.2684, 0.0797, 0.3506], ["P", "2i", 0.2797, 0.8825, 0.7758], ["P", "2i", 0.3667, 0.5488, 0.6286], ["P", "2i", 0.4111, 0.7758, 0.21], ["P", "2i", 0.459, 0.5674, 0.8262], ["P", "2i", 0.449, 0.9979, 0.651], ["P", "2i", 0.4857, 0.177, 0.095]], "relaxed_in": "r²SCAN+rVV10", "starting_structure": "a calculated one from the Materials Project"}, "ground_state": {"method": "r²SCAN+rVV10", "program": "our DFT code", "energy_above_hull_meV_per_atom": 6, "magnetic_order": "none"}, "run_times": {"this_property": ["Our DFT code, r²SCAN+rVV10 single point with density of states (32 atoms, 36 k-points, 378-point k-mesh for the density of states): 1.7 min on 16 vCPUs (AMD EPYC)."]}}